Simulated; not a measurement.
{"formula": "SmIr2Si2", "space_group": "I4/mmm", "property": "Bader charges", "method": {"name": "r²SCAN, with Bader's analysis of the density", "program": "our DFT code", "known_error": "In our tests on ten compounds of lanthanides with 4f in the core, our DFT code's charge on the lanthanide was 0.03 to 0.08 e higher than VASP's, and no other element's differed by more."}, "notes": ["A Bader charge is not an oxidation state: in a salt it's usually smaller, and in an alloy it also counts how the atoms share the space.", "Our own script averages the atoms' charges, and gives any maximum of the density on a bond between two like atoms of a non-metal or metalloid to those atoms.", "Electrons between the atoms, as in an electride, count as an atom's unless the density has a maximum there.", "The values leave out spin–orbit coupling.", "The remaining notes are on the crystal's structure and ground state.", "Sm is calculated as trivalent, with its 4f electrons held in the core, so their moment and levels are left out. Its PAW file is pslibrary's, regenerated with an added f projector that was set by agreement with VASP.", "The ground state's values with spin–orbit coupling are our DFT code's without it, plus the changes that VASP finds in r²SCAN, since our DFT code can't add it with our PAW files that hold 4f electrons in the core."], "caution": "The crystal's structure or ground state is in some doubt; see the notes after the results.", "structure": {"cell": {"a": 4.084, "c": 10.049}, "sites": [["Sm", "2a", 0, 0, 0], ["Ir", "4d", 0, 0.5, 0.25], ["Si", "4e", 0, 0, 0.3759]], "relaxed_in": "r²SCAN", "starting_structure": "a calculated one from the Materials Project"}, "values": {"mean_charges_e": {"Sm": 1.65, "Ir": -1.56, "Si": 0.73}, "mean_basin_volumes_Å3": {"Sm": 17.0, "Ir": 21.3, "Si": 12.1}}, "ground_state": {"method": "r²SCAN", "program": "our DFT code", "energy_above_hull_meV_per_atom": 0, "magnetic_order_without_4f_moments": "none"}, "notes_on_the_results": {"notes": ["The remaining notes are on the crystal's structure and ground state.", "Learned potentials relaxed some other structures of this formula and put them higher, and DFT didn't calculate them, so one may still be lower."]}, "run_times": {"this_property": ["Our DFT code, r²SCAN single point with Bader charges (5 atoms, 1,125 k-points): 22 s on 4 vCPUs (AMD EPYC)."]}}